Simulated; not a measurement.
{"formula": "SrGd2O4", "space_group": "Fd-3m", "property": "band gap", "method": {"name": "HSE06, without phonons or spin–orbit coupling", "program": "dft"}, "notes": ["HSE06 with spin–orbit coupling isn't set up here for magnets.", "The remaining notes are on the crystal's structure and ground state.", "r²SCAN can choose the wrong magnetic order, or give one to a crystal that really has none."], "structure": {"origin_choice": 2, "cell": {"a": 9.913}, "sites": [["Sr", "8a", 0.125, 0.125, 0.125], ["Gd", "16d", 0.5, 0.5, 0.5], ["O", "32e", 0.2661, 0.2661, 0.2661]], "relaxed_in": "r²SCAN", "starting_structure": "a guess, made by putting other elements into a known structure and scaling its cell"}, "values": {"band_gap_eV": 4.88, "gap_type": "indirect", "valence_top_at": "X", "conduction_bottom_at": "Γ", "least_direct_gap_eV": 5.14, "least_direct_gap_at": "Γ", "band_gap_with_spin_orbit_eV": null}, "ground_state": {"method": "r²SCAN", "program": "dft", "energy_above_hull_meV_per_atom": 26, "band_gap_eV": 3.82, "magnetic_order": "antiferromagnetic"}, "notes_on_the_results": {"notes": ["The remaining notes are on the crystal's structure and ground state.", "The crystal lies 26 meV per atom above another structure of this formula, a measured one (COD 1532402) in space group Pnma."], "on_the_method": {"known_error": "In our tests on crystals other than halides to which it gave 4 to 6 eV, HSE06 missed 14 measured band gaps by 0.4 eV on average, nearly always too narrow, and 28 edges of absorption by as much, either way."}}, "run_times": {"this_property": ["HSE06 single point with band energies (14 atoms, 3×3×3 k-mesh, bands at 2 k-points, spin-polarised): 32 s on 16 vCPUs (AMD EPYC)."]}}